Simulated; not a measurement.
{"formula": "ZnCr2S4", "space_group": "Fd-3m", "property": "relaxed structure and ground state", "method": {"name": "vdW-DF2", "program": "VASP 6.6.1", "in_general": "The crystal is relaxed with density functional theory in VASP, a plane-wave PAW code, using vdW-DF2, a nonlocal van der Waals functional, with spin. DFT starts from a learned potential's guess (PET-MAD or PET-OMat) where that lies near the starting structure, and from the starting structure too where the guess goes far. A few collinear magnetic orders are tried wherever a moment survives, and the relaxation keeps the starting symmetry unless such an order lowers it. All this is at 0 K, for perfectly ordered crystals, without zero-point energy, spin–orbit coupling or a Hubbard U. VASP gives the energies, forces and stresses, and our own optimiser moves the atoms and the cell, with the stress corrected for the finite cutoff.", "caveats": ["This functional's exchange is a GGA's, which makes a magnetic insulator's gap far too narrow, or closes it. In our test rev-vdW-DF2 gave NiCl₂ 1.0 eV, where HSE06 gave 4.2."]}, "notes": ["This functional's exchange is a GGA's, which makes a magnetic insulator's gap far too narrow, or closes it. In our test rev-vdW-DF2 gave NiCl₂ 1.0 eV, where HSE06 gave 4.2."], "caution": "Some of these results are doubtful; see the notes after them.", "structure": {"origin_choice": 2, "cell": {"a": 10.275}, "sites": [["Zn", "8a", 0.125, 0.125, 0.125], ["Cr", "16d", 0.5, 0.5, 0.5], ["S", "32e", 0.2602, 0.2602, 0.2602]], "relaxed_in": "vdW-DF2", "starting_structure": "a measured one from the Crystallography Open Database", "before_relaxation": {"space_group": "Fd-3m", "origin_choice": 2, "cell": {"a": 9.974}, "sites": [["Zn", "8a", 0.125, 0.125, 0.125], ["Cr", "16d", 0.5, 0.5, 0.5], ["S", "32e", 0.2596, 0.2596, 0.2596]]}}, "values": {"volume_Å3_per_atom": 19.37, "density_g_per_cm3": 3.64, "formation_energy_eV_per_atom": -0.903, "band_gap_eV": 1.09, "least_direct_gap_eV": 1.17, "magnetic_order": "antiferromagnetic", "net_spin_moment_μB_per_formula_unit": 0.0, "largest_atomic_spin_moment_μB": 2.69}, "measured": ["Measured at an unlisted temperature: a = 9.974 Å (Wittlinger et al., Physics and Chemistry of Minerals, 1997; COD 9006521). The relaxed volume is 9.3% larger. In the measured cell, the relaxed fractional coordinates put every atom within 0.01 Å of its measured place."], "notes_on_the_results": {"notes": ["Relaxed ZnCr₂S₄: space group Fd-3m, 14 atoms in the primitive cell, 19.37 Å³ per atom, 3.64 g/cm³", "Neighbours: Zn has 4 S at 2.41 Å [ZnS₄ tetrahedron]. Cr has 6 S at 2.47 Å [CrS₆ octahedron, angles 85 to 95°]. S has 1 Zn at 2.41 Å and 3 Cr at 2.47 Å. The shortest Cr–Cr distance is 3.63 Å.", "Formation energy: −0.903 eV per atom, from hcp Zn (space group P6_3/mmc), antiferromagnetic bcc Cr (space group Im-3m) and orthorhombic S₈ (space group Fddd).", "Magnetism: antiferromagnetic, with no net moment. Spins are opposed in 1/3 of the Cr–Cr pairs at 3.63 Å. The spins form (100) layers 2.6 Å apart, two up and two down. The moments within atomic spheres, whose radii are about 0.4 of each atom's shortest bond and so grow with it, are Cr ±2.69; S ±0.06 and 0.00 μB.", "This is the lowest state found from six collinear starts. On the structure relaxed from parallel spins, rougher runs with fewer k-points give the states these energies in meV per Cr, by the share of Cr–Cr pairs that are opposed: this order (1/3 at 3.64 Å and 2/3 at 6.30 Å), −4.0; parallel, 0; 2/3 at 3.64 Å and 1/3 at 6.30 Å, +3.7; half at 3.64 Å and half at 6.30 Å, +8.4. With each relaxed and with the full k-points, this state lies 6.0 meV per Cr below parallel spins. The list leaves out further states, from +11.5 up.", "This order shifts atoms by up to 0.01 Å, which is averaged out in the structure above.", "Band gap (vdW-DF2): 1.09 eV, indirect. The least direct gap is 1.17 eV. That is in the zone of the magnetic cell, which is twice as large as the crystal's primitive cell and folds its bands."]}, "run_times": {"this_calculation": ["VASP, vdW-DF2 single point, 7 runs (14 atoms): from 31 s (3×3×3 k-mesh, light settings) to 2.0 min (4×4×4 k-mesh, spin-polarised) on 16 vCPUs, summing to 7.2 min.", "VASP, vdW-DF2 single point, 3 runs (28 atoms, 32 k-points, spin-polarised): from 3.8 min (light settings) to 4.7 min on 32 vCPUs (Intel Xeon), summing to 13 min.", "The learned potential PET-OMat, finite-difference Hessian to precondition DFT's relaxation, 2 runs: 12 s (28 atoms) and 13 s (14 atoms) on 4 vCPUs (AMD EPYC).", "VASP, vdW-DF2 relaxation (14 atoms, 4×4×4 k-mesh, spin-polarised, 3 steps): 5.5 min on 16 vCPUs (AMD EPYC).", "VASP, vdW-DF2 relaxation (28 atoms, 8 k-points, spin-polarised, 4 steps): 7.3 min on 32 vCPUs (Intel Xeon).", "VASP, vdW-DF2 single point with band energies (28 atoms, 32 k-points, bands at 53 k-points, spin-polarised): 21 min on 32 vCPUs (AMD EPYC).", "Together these used 25 vCPU-hours."]}}